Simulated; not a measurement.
{"formula": "K3Ag3Ta2S8", "space_group": "C2/c", "property": "band gap", "method": {"name": "HSE06, without phonons or spin–orbit coupling, but for the values that name the coupling", "program": "dft", "known_error": "In our tests on nine compounds of Cu with an early transition metal, HSE06 was usually too wide, by 0.3 eV on average, and in two such oxides of Ag it was within 0.25."}, "notes": ["HSE06's band edges were sought on its k-mesh, at points where the ground state's bands lie at or near their edges, and where its own levels pointed to a narrower gap. So a place that symmetry doesn't fix is usually taken from those bands, and is only rough.", "The change that spin–orbit coupling makes to the gap is from HSE06 made self-consistent with it.", "Coordinates of k are in the reciprocal axes of the conventional cell."], "caution": "The crystal's structure or ground state is in some doubt; see the notes after the results.", "values": {"band_gap_eV": 3.21, "gap_type": "direct", "valence_top_at": "near k = (0, 0.5, 0)", "conduction_bottom_at": "near k = (0, 0.5, 0)", "least_direct_gap_eV": 3.21, "band_gap_with_spin_orbit_eV": 3.19, "gap_type_with_spin_orbit": "indirect, but nearly direct", "least_direct_gap_with_spin_orbit_eV": 3.2}, "structure": {"cell": {"a": 24.344, "b": 5.942, "c": 13.573, "beta": 118.58}, "sites": [["K", "4a", 0, 0, 0], ["K", "8f", 0.1963, 0.4019, 0.1124], ["Ag", "4e", 0, 0.6644, 0.25], ["Ag", "8f", 0.1309, 0.182, 0.2993], ["Ta", "8f", 0.1294, 0.3166, 0.7825], ["S", "8f", 0.051, 0.4582, 0.1521], ["S", "8f", 0.0961, 0.1152, 0.8904], ["S", "8f", 0.1598, 0.088, 0.6826], ["S", "8f", 0.2142, 0.4766, 0.3992]], "relaxed_in": "r²SCAN+rVV10", "starting_structure": "a measured one from the Crystallography Open Database"}, "ground_state": {"method": "r²SCAN+rVV10", "program": "dft", "energy_above_hull_meV_per_atom": 0, "band_gap_eV": 2.53, "band_gap_with_spin_orbit_eV": 2.5, "magnetic_order": "none"}, "notes_on_the_results": {"notes": ["The conduction bands are as low at a point near k = (1.22, 0, −0.33), to within 0.01 eV.", "The remaining notes are on the crystal's structure and ground state.", "Its volume ends 6% larger and its cell's b ends 6% longer than in the measured structure from which it began, which is beyond the usual error."]}, "run_times": {"this_property": ["HSE06 single point with band energies, 2 runs (32 atoms): 32 s (9 k-points, bands at 3 k-points) and 51 s (12 k-points, bands at 6 k-points) on 32 vCPUs (AMD EPYC).", "HSE06+SOC single point with band energies (32 atoms, 9 k-points, bands at 3 k-points): 3.6 min on 32 vCPUs (AMD EPYC).", "Together these used 2.6 vCPU-hours."]}}